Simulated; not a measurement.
{"formula": "V2O5", "space_group": "Cc", "property": "point defect", "of": {"defect": "Er on V's site", "site": ["V", "4a", 0, 0.1266, 0]}, "method": {"name": "HSE06 supercell at one k-point, with the atoms held where r²SCAN left them after a search in PBEsol, and corrected for its size, with the 4f electrons of Er held in the core, as many as Er³⁺ has", "program": "VASP 6.6.1, with our DFT code for the band gap and the permittivities, and pydefect 0.10.1 for the correction", "known_error": "This sort of defect wasn't checked systematically, but donors' levels deeper than 0.1 eV were 0.3 eV from measured ones on average, and anion vacancies' 0.5 eV; any level at which the 4f shell of Er gains or loses an electron is missing, and so is any charge that needs one."}, "notes": ["VASP then ran HSE06 on six of the defect's structures and on the perfect cell, with the atoms held. Those are the states that were stable in r²SCAN or might become so, and the hybrid hasn't tested any other charge. The valence-band top is the perfect cell's highest level, moved by r²SCAN's step from its k-point to the true top, and the gap of 3.0 eV is HSE06's by our DFT code.", "The 4f electrons of Er are held in the core, so any band edge, level or trapping that they would bring is left out.", "In such a compound of V, HSE06's gap may be too wide as well as too narrow, and the levels' depths err with it.", "The remaining notes are on the crystal's structure and ground state.", "The gap in r²SCAN is typically 20 to 30% too narrow, by our tests."], "caution": "Some of these results are doubtful; see the notes after them.", "structure": {"cell": {"a": 7.603, "b": 7.31, "c": 7.568, "beta": 116.41}, "sites": [["V", "4a", 0, 0.1266, 0], ["V", "4a", 0.2024, 0.2708, 0.7061], ["O", "4a", 0.1191, 0.2632, 0.9038], ["O", "4a", 0.1623, -0.0197, 0.1732], ["O", "4a", 0.3306, 0.5039, 0.3222], ["O", "4a", 0.3906, 0.245, 0.6119], ["O", "4a", 0.5167, 0.1575, 0.0203]], "relaxed_in": "r²SCAN", "starting_structure": "a calculated one from the Open Quantum Materials Database"}, "values": {"host_band_gap_eV": 2.98, "stable_charges": null, "transition_levels": [{"charges": "+4/+3", "above_valence_band_eV": null, "below_conduction_band_eV": null}, {"charges": "+3/-2", "above_valence_band_eV": null, "below_conduction_band_eV": null}]}, "ground_state": {"method": "r²SCAN", "program": "our DFT code", "energy_above_hull_meV_per_atom": 15, "magnetic_order": "none"}, "notes_on_the_results": {"notes": ["Charges from +4 to −2 were calculated, in a supercell of 70 atoms whose images lie 10.5 Å apart. There, at one mean-value k-point, away from Γ, VASP relaxed 27 defect structures with PBEsol, and then, with r²SCAN, the best at each charge that the defect held. A relaxation stops, often at its first step in the second functional, once it is predicted to gain under 4 meV more in the first or 8 meV in the second, and that gain is counted. One that runs out of steps may have up to 50 meV left. The size correction (after Kumagai and Oba) uses a static permittivity of 16 to 34 by axis. Of two sites it is on the one that is lowest at a charge of −2, by 0.04 eV in PBEsol. Its other charges were started only there, and on another site its levels may differ.", "The study in r²SCAN has these doubts. The closed shell at a charge of +2 came out unstable beside a stable open one, from whose structure it wasn't started. So a lower form or spin of it may have been missed, and its energy and levels aren't settled. That charge may be the lowest in mid-gap, so the energy there isn't settled. A charge of −1 may be stable too, since there is only a bound on its energy. The hybrid ran only on its structures, so a level beside a charge of +2 isn't settled here either.", "As the Fermi level rises through the gap, the defect's charge seems to go from +4 to +3, then −2. (+4/+3) isn't settled, and came out 1.48 eV above the valence-band top and 1.49 eV below the conduction-band bottom. (+3/−2) isn't settled: at a charge of −1, its hole might trap itself in so polar a crystal, and no distortion that would trap it was calculated. Whatever that state's energy, the charges 0 and −2 cross 1.44 eV above the valence-band top and 1.53 eV below the conduction-band bottom. The charge of +3 may not be stable at all, since the state at a charge of −1 may lie lower.", "Counting from the valence-band top, the study from r²SCAN's energies, in the same gap, has (+4/+3) at 1.16 eV; (+3/−2) unsettled at 1.69 eV. Not all of that study's levels are settled.", "At a charge of −2, it has 6 O at 2.10 to 2.46 Å, where V had 4 O at 1.68 to 1.72 Å, and lies 0.5 Å off the site, and 3 O atoms have moved 0.6 to 0.9 Å off their sites. At a charge of +3, with one unpaired electron and 87% of the atoms' spin on two O, it has 6 O at 2.09 to 2.51 Å, where V had 4 O at 1.68 to 1.72 Å (of which 2 O are now 3.18 to 3.52 Å away), and lies 2.2 Å off the site, and one O atom has moved 1.7 Å off its site, and two O have formed a bond of 1.33 Å. At a charge of +4, with two unpaired electrons and 96% of the atoms' spin on two O, it has 5 O at 2.07 to 2.34 Å, where V had 4 O at 1.68 to 1.72 Å (of which 2 O are now 2.72 to 2.87 Å away), and lies 2.1 Å off the site, and 2 O atoms have moved 1.1 to 1.3 Å off their sites, and two O have formed a bond of 1.22 Å.", "At a charge of +3, HSE06 leaves a force of 1.3 eV/Å, net of any in the perfect cell, on an atom, so that state might gain up to some tenths of an eV by relaxing.", "These further numbers aren't settled. By HSE06's own states, at +4, +3, +2, +1, 0 and −2, (+3/−2) lies 1.15 eV below the conduction-band bottom.", "Each charge's spin was chosen at a k-point that splits degenerate levels, and in PBEsol unless another came close there, so a higher one may be the true one. At a charge of +3 and +4 it has moved so far that it is really an interstitial beside a vacancy. Only the nearest neighbours are listed, so longer bonds may be left out.", "The remaining notes are on the crystal's structure and ground state.", "The crystal lies 15 meV per atom above another structure of this formula, one from our own calculations in space group P4/n."]}, "run_times": {"this_property": ["Our DFT code, r²SCAN single point (14 atoms, 63 k-points): 11 s on 4 vCPUs (AMD EPYC).", "Our DFT code, HSE06 single point with band energies (14 atoms, 63 k-points, bands at 2 k-points): 73 s on 16 vCPUs (AMD EPYC).", "Our DFT code, r²SCAN single point with band energies (14 atoms, 96 k-points, bands at 4 k-points): 15 s on 4 vCPUs (AMD EPYC).", "Our DFT code, r²SCAN DFPT Γ-point phonons, permittivity and Born charges with their ground state (14 atoms, 100 k-points, further k-points of its own for the field's response): 50 s on 16 vCPUs (AMD EPYC).", "pydefect, finite-size charge corrections, 33 runs: 2 to 4 s each on 4 vCPUs, summing to 88 s.", "Its runs, timed or not, include those on the perfect crystal, and the semilocal search for the defect's structures."]}}